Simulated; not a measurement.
{"formula": "Ge5Si11", "space_group": "Cm", "property": "surface energy and band edges", "of": {"face": "(0 0 1)", "terminations": ["half a plane of Ge, with Ge at 0.55 Å and Ge at 0.72 Å beneath it as cut", "half a plane of Ge, with Si at 0.24 Å, Si at 0.84 Å, Ge at 1.03 Å, Si at 1.57 Å, Si at 1.78 Å, Si at 2.38 Å, Si at 2.55 Å, Si at 3.09 Å and Si at 3.25 Å beneath it as cut"]}, "method": {"name": "r²SCAN on a slab, with HSE06 for the band edges that are marked so", "program": "dft", "known_error": "In our tests on ten faces, ionisation energies were on average 0.4 eV off in HSE06 and 0.8 in r²SCAN, and up to 1.1 and 1.7 too low (MgO), and seven faces' affinities 0.3 and 0.4 eV off on average, and up to 0.9 and 1.2; the surface energy is untested."}, "notes": ["The band edges are the crystal's own, and leave out the face's states in the gap, which either side may hold.", "The cut leaves half of one plane on each side, and a face that ends in a whole plane can have very different values.", "The cut breaks 8.3 Ge–Si (2.39 to 2.40 Å), 2.8 Ge–Ge (2.44 to 2.45 Å) and 1.8 Si–Si (2.36 Å) bonds per nm², for the two new faces together.", "The slab's two sides differ, so its energy and stress are their means, and any pair of numbers is in the order of the terminations.", "The slab is bare and stoichiometric. A learned potential (PET-OMat) chose its cut and starting positions, from which r²SCAN relaxed it, with its middle held. A reconstruction may have been missed."], "caution": "Some of these results are doubtful; see the notes after them.", "values": {"mean_surface_energy_J_per_m2": 1.39, "ionisation_energy_eV": [4.58, 4.82], "electron_affinity_eV": [3.87, 4.1], "ionisation_energy_hse06_eV": [4.72, 5.01], "electron_affinity_hse06_eV": [3.67, 3.96], "empty_surface_states_below_conduction_bottom_eV": 0.59, "mean_tensile_surface_stress_averaged_over_directions_N_per_m": 1.5, "outer_atoms_move_out_from_slab_middle_A": [{"Ge": 0.18}, {"Ge": -0.28}]}, "structure": {"cell": {"a": 27.809, "b": 3.895, "c": 13.492, "beta": 113.83}, "sites": [["Ge", "2a", 0, 0, 0], ["Ge", "2a", 0.028, 0, 0.3565], ["Ge", "2a", 0.1241, 0, 0.4375], ["Ge", "2a", 0.4036, 0, 0.1725], ["Ge", "2a", 0.528, 0, 0.6073], ["Ge", "2a", 0.6534, 0, 0.0443], ["Ge", "2a", 0.7478, 0, 0.6263], ["Ge", "2a", 0.7795, 0, 0.4808], ["Ge", "2a", 0.8702, 0, 0.0582], ["Ge", "2a", 0.9038, 0, 0.9169], ["Si", "2a", 0.0295, 0, 0.8557], ["Si", "2a", 0.1222, 0, 0.9321], ["Si", "2a", 0.1537, 0, 0.7935], ["Si", "2a", 0.1549, 0, 0.2944], ["Si", "2a", 0.2475, 0, 0.3697], ["Si", "2a", 0.2467, 0, 0.8731], ["Si", "2a", 0.279, 0, 0.2312], ["Si", "2a", 0.2797, 0, 0.7366], ["Si", "2a", 0.372, 0, 0.3137], ["Si", "2a", 0.3721, 0, 0.8071], ["Si", "2a", 0.4039, 0, 0.6694], ["Si", "2a", 0.497, 0, 0.7498], ["Si", "2a", 0.4976, 0, 0.2463], ["Si", "2a", 0.5304, 0, 0.1109], ["Si", "2a", 0.623, 0, 0.1881], ["Si", "2a", 0.6228, 0, 0.6863], ["Si", "2a", 0.6539, 0, 0.5482], ["Si", "2a", 0.7482, 0, 0.1236], ["Si", "2a", 0.7762, 0, 0.9805], ["Si", "2a", 0.8741, 0, 0.5619], ["Si", "2a", 0.9033, 0, 0.4206], ["Si", "2a", 0.9959, 0, 0.4966]], "relaxed_in": "r²SCAN", "starting_structure": "a calculated one from the Open Quantum Materials Database", "slab": {"atoms": 128, "thickness_A": 24.7, "surface_cell": {"a": 7.79, "b": 14.04, "gamma": 82.0}}}, "ground_state": {"method": "r²SCAN", "program": "dft", "energy_above_hull_meV_per_atom": 7, "magnetic_order": "none"}, "notes_on_the_results": {"notes": ["Relaxing forms new Si–Si bonds of 2.37 Å in place of severed ones.", "It moves Ge atoms by up to 2.3 Å, so the values are of a face that has rearranged, and may no longer end as it was cut.", "Another cut of this face gives 1.39 J/m², as the mean of its two sides.", "Another cut of this face gives 1.38 J/m², as the mean of its two sides.", "The remaining notes are on the crystal's structure and ground state.", "At its size, the gap in r²SCAN is typically 20 to 40% too narrow, by our tests, and can be under half the real one."]}, "run_times": {"this_property": ["The learned potential PET-OMat, first guess at the structure, which DFT may not use (32 atoms): 10 s on 4 vCPUs (Intel Xeon).", "The learned potential PET-OMat, screening and relaxations of candidate slabs, 4 runs: from 53 s (at most 128 atoms, 1 face) to 8.1 min (at most 128 atoms, 14 faces) on 16 vCPUs, summing to 13 min.", "r²SCAN single point, 35 runs: from 10 s (32 atoms, 12 k-points, cell with vacuum) to 10 min (128 atoms, 28 k-points, cell with vacuum) on 16 vCPUs, summing to 85 min.", "r²SCAN single point (32 atoms, 10 k-points, cell with vacuum): 36 s on 4 vCPUs (Intel Xeon).", "r²SCAN relaxation in a fixed cell, 14 runs (cell with vacuum): from 41 s (32 atoms, 12 k-points, 18 steps) to 11 min (192 atoms, 9 k-points, 7 steps) on 16 vCPUs, summing to 47 min.", "r²SCAN single point with band energies, 7 runs: from 15 s (32 atoms, 40 k-points, bands at 1 k-point) to 5.7 min (128 atoms, 8 k-points, bands at 17 k-points, cell with vacuum) on 16 vCPUs, summing to 17 min.", "HSE06 single point with band energies (32 atoms, 20 k-points, bands at 3 k-points): 80 s on 32 vCPUs (Intel Xeon).", "HSE06 single point, 6 runs (cell with vacuum): from 2.1 min (32 atoms, 10 k-points) to 21 min (128 atoms, 4 k-points) on 16 vCPUs, summing to 34 min.", "Together these used 53 vCPU-hours.", "These runs were for 6 cuts of its faces together."]}}